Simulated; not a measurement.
{"film": "amorphous Al₂SiO₅", "guest": "W", "charge": "+2", "method": "Plane-wave PAW DFT in our DFT code, at Γ, in fixed periodic cells with one added atom of the guest. Many starts were proposed by a learned potential, and r²SCAN found every structure here, with a cutoff of 330 eV, coarse grids and a held total spin. Energies are single points at those structures, with a free spin and the program's search for lower electronic states, in r²SCAN, r²SCAN+rVV10 and PBEsol at 570 eV, and in HSE06 and DD-PBE0 at 510 eV. (The cutoffs are smooth, and the program's warnings quote their upper ends, 10% higher.) Another method may prefer another site, spin or path than r²SCAN's. DD-PBE0 is PBE0 with 1/ε∞ of exact exchange, here 0.39. A full shell with a wide gap was tested for a magnetic state only in r²SCAN. There is no spin–orbit coupling, and no thermal or zero-point term. A cell's highest filled and lowest empty Kohn–Sham levels are given where they lie at the guest, shifted for its images, which can put them outside the gap.", "cells": "The film is modelled by 6 periodic cells, with no surface, which were chosen from 8 for a low energy, a wide gap and few dangling bonds. First the learned potential PET-MAD-S 1.6 quenched them from the melt at a median rate of about 70 K/ps, with springs to keep hot anions from pairing. r²SCAN, in an earlier build of our DFT code, then aged each by keeping whichever of over 100 local disturbances lowered it, and r²SCAN+rVV10 relaxed it to zero stress. This record uses 2 of them.", "check_against_measurements": "This film and charge haven't been checked. In the method's main check, which it missed, singly charged ions' barriers in SiO₂ and As₂Se₃ were about a quarter too low. Six looser comparisons were from 56% too low to 31% too high, and four disputed or doubtful measurements were missed by factors of 2 to 9.", "known_errors": "Cells' barriers scatter by a median 21% of their mean. A missed chain leaves a barrier too high, and a missed site too low. Searched twice as hard from another seed, 11 barriers under 2.8 eV moved by a mean of 7% (37% at worst). Higher ones are usually too high: 11 moved by a mean of 12% (39% at worst), mostly downwards. The RPA, at r²SCAN's structures, differed from 113 full shells' barriers by a mean of 4%, and VASP's r²SCAN from 14 barriers by 1%. In cells four times as large, 9 barriers at charge +1 moved by a mean of 1.4%, and 3 other saddles weren't found again. Real films have rarer and deeper traps, and other defects, than a few small cells do.", "film_alone": {"atoms_in_a_cell": {"Al": 28, "O": 70, "Si": 14}, "density_g_per_cm3": 2.85, "r²SCAN_permittivity_at_Γ_as_a_median_of_three_cells": {"static": 6.53, "optical": 2.55}, "gap_at_Γ_eV": {"r²SCAN": 4.64, "r²SCAN+rVV10": 4.55, "PBEsol": 3.92, "HSE06": 5.75, "DD-PBE0": 7.94}}, "definitions": "A cell's barrier is the highest top on the lowest chain of hops found that takes the guest from its lowest site to a site at least 10 Å away, and counts from the lowest site. The search, in r²SCAN, pulled the guest from the low sites in many directions, ran elastic bands between some of them, converged the saddles that mattered, and relaxed to both sides of each. The other methods were run only at the first site and r²SCAN's one or two highest tops, so they can miss their own highest. It's that atom's own barrier, with no field and no other defect. The charge is the whole cell's, and the barrier has no correction for its images. The film's strain energy is that of its atoms as they stand, with the guest taken away, over the untouched film. Its lasting change compares the last site with the first, each emptied and relaxed. Two of the film's atoms count as bonded up to 0.33 Å over their covalent radii's sum, unless both are Si, Ge, B or P and they share two or more N, O or C neighbours. A bond is listed as broken or made only if their distance also changes by over 0.5 Å, and a metal's contacts with metals, Si or Ge aren't listed.", "this_charge's_mean_energy_over_the_stablest_at_mid-gap_eV": {"r²SCAN": 0.0, "HSE06": 0.3}, "methods_spread_percent_of_r²SCAN's": 7, "methods_agree_on_the_cells'_order": true, "rates": {"about": "log₁₀ of the rate a second of such a move, from each method's mean barrier, with an assumed prefactor of 10¹³ a second, no field, and the film and the charge unchanged. An error of 0.2 eV is 1.5 powers of ten at 400 °C.", "100 °C": {"r²SCAN": -27.5, "r²SCAN+rVV10": -27.4, "PBEsol": -26.6, "HSE06": -27.9, "DD-PBE0": -29.4, "r²SCAN's_slowest_and_fastest_cells": [-32.6, -22.6]}, "400 °C": {"r²SCAN": -9.5, "r²SCAN+rVV10": -9.4, "PBEsol": -8.9, "HSE06": -9.7, "DD-PBE0": -10.5, "r²SCAN's_slowest_and_fastest_cells": [-12.3, -6.7]}}, "by_cell": {"cell 1": {"search": "10 paths that a learned potential proposed, 528 pulls and 18 bands met 300 sites and 66 converged saddles, in 25,501 force calls, of which the last 10,440 gained little or nothing.", "r²SCAN": {"lowest_site": {"film's_bonds_changed": {"broken": {"Al–O": 13}, "made": {"Al–O": 8}}, "neighbours_Å": "O 2.10, O 2.16, O 2.16, O 2.17, O 2.40, O 2.42, Al 2.48", "guest's_Bader_charge_e": 1.33, "cell's_moment_μB": 2.0, "guest's_Hirshfeld_moment_μB": 1.65, "highest_filled_level": {"over_the_film's_valence_edge_eV": 1.19, "share_on_the_guest": 0.67}, "lowest_empty_level": {"over_the_film's_valence_edge_eV": 3.53, "share_on_the_guest": 0.59}, "film's_strain_energy_eV": 5.25}, "highest_top": {"distance_from_the_lowest_site_Å": 5.2, "film's_bonds_changed_since_then": {"broken": {"Al–O": 9}, "made": {"Al–O": 12}}, "guest's_Bader_charge_e": 1.46, "cell's_moment_μB": 4.0, "guest's_Hirshfeld_moment_μB": 3.14, "highest_filled_level": {"over_the_film's_valence_edge_eV": 2.06, "share_on_the_guest": 0.6}, "film's_strain_energy_eV": 4.49}, "hops": [{"top_eV": 1.58, "next_site_eV": 0.96, "neighbours_there_Å": "O 2.12, O 2.16, O 2.18, O 2.18, O 2.37", "guest_moves_Å": 0.2, "film's_largest_move_Å": 2.3}, {"top_eV": 2.34, "neighbours_at_the_top_Å": "O 2.03, O 2.23, O 2.26, O 2.27, O 2.40", "next_site_eV": 1.42, "guest_moves_Å": 1.8, "film's_largest_move_Å": 1.5, "lesser_sites_passed": 2}, {"top_eV": 1.98, "next_site_eV": 1.06, "neighbours_there_Å": "O 1.95, O 2.10, O 2.18, O 2.20, O 2.27", "guest_moves_Å": 1.1, "film's_largest_move_Å": 1.9, "lesser_sites_passed": 1}, {"top_eV": 2.83, "next_site_eV": 2.33, "neighbours_there_Å": "O 2.01, O 2.08, O 2.18, O 2.21, O 2.49, O 2.84", "guest_moves_Å": 1.4, "film's_largest_move_Å": 1.7}, {"top_eV": 3.37, "next_site_eV": 2.55, "neighbours_there_Å": "O 2.04, O 2.11, O 2.12, O 2.19", "guest_moves_Å": 2.3, "film's_largest_move_Å": 0.5, "lesser_sites_passed": 1}, {"top_eV": 2.6, "neighbours_at_the_top_Å": "O 1.99, O 2.08, O 2.26, O 2.85", "next_site_eV": 1.5, "guest_moves_Å": 4.4, "film's_largest_move_Å": 2.2, "lesser_sites_passed": 3}], "film's_bonds_changed_at_the_end": {"broken": {"Al–O": 13}, "made": {"Al–O": 13}}, "lasting_change_in_the_film_eV": 0.35}}}, "doubts": ["Some of these results are doubtful; see the notes after them."], "notes_on_the_results": {"doubts": ["At the highest top in cell 1, the state in r²SCAN, r²SCAN+rVV10, PBEsol, HSE06 and DD-PBE0 has a moment of about 4 μB, but the structure was found with 2.", "At the highest top in cell 1, the program questions the state or energy in r²SCAN, r²SCAN+rVV10 and PBEsol (changed_orbitals).", "In cell 1 the single points put the barrier far from the search's own, so an electronic state probably differs."]}, "run_times": ["further relaxations at one charge, in r²SCAN at the searches' cutoff, in our DFT code, 2 runs (113 atoms): 143 to 191 s each on one H100.", "a stretch of the search for hops, in r²SCAN at the searches' cutoff, in our DFT code, 4 runs (113 atoms): 699 to 3,409 s each on one H100.", "searches for saddles and their ends with a learned potential, and not DFT, 2 runs (113 atoms): 405 to 552 s each on one shared H100.", "saddles from proposed paths, in r²SCAN at the searches' cutoff, in our DFT code (113 atoms): 542 s on one H100.", "bands that could complete a lower chain, in r²SCAN at the searches' cutoff, in our DFT code (113 atoms): 124 s on one H100.", "single points in r²SCAN, with the search for lower states, in our DFT code, 7 runs (112 to 113 atoms): 117 to 1,151 s each on 8 vCPUs (AMD EPYC 9755).", "single points in r²SCAN, then r²SCAN+rVV10, then PBEsol, with the search for lower states, in our DFT code, 5 runs (113 atoms): 183 to 559 s each on 8 vCPUs (AMD EPYC 9755).", "single points in HSE06, then DD-PBE0, with the search for lower states, in our DFT code, 5 runs (113 atoms): 28 to 56 s each on one H100.", "relaxations of the film with the guest taken out, in r²SCAN at the searches' cutoff, in our DFT code, 2 runs (112 atoms): 237 to 377 s each on 4 vCPUs (AMD EPYC 9755)."]}